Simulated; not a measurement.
{"formula": "CaMnP2O7", "space_group": "P-1", "property": "effective masses", "method": {"name": "r²SCAN+U without spin–orbit coupling or phonons, as the bare bands' conductivity masses, averaged over each edge's carriers at 300 K", "program": "The DFT code and BoltzTraP2 26.3.1"}, "notes": ["A carrier's mass is the harmonic mean over directions.", "The distance to the next band is the least at one k-point, among the states within 0.1 eV of the edge.", "The moments are held in their order, which a real crystal may have lost at 300 K. Another order, even of nearly the same energy, can halve or double a heavy mass.", "Values are capped at 50 mₑ. A heavier mass is only rough, and the interpolation's noise can make it far too light.", "These masses can depend strongly on the U, and with the same U two codes differed by a quarter in one of our tests. Real carriers in such a crystal may hop as small polarons, which are left out.", "The remaining notes are on the crystal's structure and ground state.", "In our tests on oxides of divalent Mn or Ni, the gap in r²SCAN with a U was mostly too narrow, by up to 1.8 eV.", "r²SCAN+U can choose the wrong magnetic order, or give one to a crystal that really has none."], "caution": "Some of these results are doubtful; see the notes after them.", "structure": {"cell": {"a": 6.548, "b": 6.643, "c": 6.606, "alpha": 65.95, "beta": 83.13, "gamma": 87.22}, "sites": [["Ca", "2i", 0.1298, 0.3143, 0.2358], ["Mn", "2i", 0.3498, 0.7331, 0.3951], ["P", "2i", 0.1458, 0.2406, 0.7357], ["P", "2i", 0.3675, 0.8184, 0.8639], ["O", "2i", 0.02, 0.8086, 0.3823], ["O", "2i", 0.0672, 0.3574, 0.8821], ["O", "2i", 0.2364, 0.0162, 0.9017], ["O", "2i", 0.2539, 0.759, 0.7095], ["O", "2i", 0.3219, 0.3612, 0.5554], ["O", "2i", 0.3674, 0.644, 0.1005], ["O", "2i", 0.4192, 0.0859, 0.2425]], "relaxed_in": "r²SCAN+U (U = 1.7 eV on Mn)", "starting_structure": "a measured one from the Crystallography Open Database"}, "values": {"electron_mass_mₑ": 0.53, "electron_masses_by_direction_mₑ": {"at 23° from the normal to the ac plane": 0.49, "at 14° from a": 0.52, "at 28° from c": 0.57}, "electron_density_of_states_mass_mₑ": 0.52, "effective_density_of_conduction_states_at_300_K_per_cm3": 9.4e+18, "distance_to_the_next_conduction_band_of_its_spin_eV": 0.45, "hole_mass_mₑ": 44, "hole_masses_by_direction_mₑ": {"at 42° from c": 27, "at 33° from the normal to the ac plane": 45, "at 44° from the normal to the ab plane": "over 50"}, "hole_density_of_states_mass_mₑ": 18, "effective_density_of_valence_states_at_300_K_per_cm3": 1.9e+21, "distance_to_the_next_valence_band_of_its_spin_eV": 0.01}, "ground_state": {"method": "r²SCAN+U", "program": "dft", "energy_above_hull_meV_per_atom": 0, "magnetic_order": "antiferromagnetic"}, "notes_on_the_results": {"notes": ["Holes: 26.6 mₑ at 42° from c, 45.3 at 33° from the normal to the ac plane and 120 at 44° from the normal to the ab plane, with a harmonic mean of 44.1. Their density-of-states mass, with all bands and valleys, is 17.6 mₑ. At the edge's own wavevector, the next band of its spin lies 0.11 eV lower. Among the states within 0.1 eV of the edge, that vertical distance falls to about 0.01 eV.", "The magnetic cell is twice as large as the crystal's primitive cell. That folds the bands, so the next band can be the same one, brought from another wavevector."], "on_the_method": {"known_error": "We have no test on magnets or on bands as narrow as its holes', whose masses depend strongly on the functional and the U, and whose real carriers often hop as small polarons."}}, "run_times": {"this_property": ["r²SCAN+U single point with band energies, 6 runs (44 atoms, 75 k-points, spin-polarised): from 76 s (bands at 58 k-points) to 4.8 min (bands at 320 k-points) on 16 vCPUs, summing to 19 min.", "BoltzTraP2, band interpolation and Boltzmann transport (44 atoms, 10 bands, 400 irreducible k-points): 5 s on 4 vCPUs (Intel Xeon).", "Together these used 5.0 vCPU-hours."]}}